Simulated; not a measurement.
{"subject": "Diffusion of one S adatom on monolayer 1T-PtSe₂", "series": ["Adatoms on monolayer 1T-PtSe₂, in which the adatom changes", "S adatoms on free-standing monolayers, in which the monolayer changes"], "substrate": "The cell has Pt₁₆Se₃₂ and one adatom, in 14.74 × 14.74 Å at 60°, and is 18.2 Å high. The sheet is free-standing, with no atom held, and its unstrained r²SCAN+rVV10 lattice constant is 3.684 Å. The clean slab was relaxed in each semilocal method, also from one random shake, which found nothing lower by over 0.02 eV.", "method": {"r²SCAN+rVV10": "Plane-wave PAW in the DFT code, with a cutoff of 570 eV (the middle of a smooth one), 2 × 2 k-points centred on Γ, Gaussian smearing of 0.01 eV extrapolated to zero, and a dipole correction. Spin is collinear, with a free moment. Each site and saddle is converged to 0.03 eV/Å on DFT's own forces, and each saddle's DFT curvature along its path is negative or nearly zero, unless a doubt says otherwise. Forces had an SCF tolerance of 1e-6 eV an atom, which is looser than the default. Each energy had the default, and the program's search for lower electronic states.", "rev-vdW-DF2": "Converged in the same way at its own lattice constant (+0.9%), with a cutoff of 420 eV. r²SCAN+rVV10's points didn't give its barriers, so it had a search of its own, from those paths.", "PBEsol": "Converged in the same way at its own lattice constant (+0.4%), with a cutoff of 420 eV. r²SCAN+rVV10's points didn't give its barriers, so it had a search of its own, from those paths.", "HSE06+D3(BJ)": "Single points on r²SCAN+rVV10's structures, at 420 eV, with the search for lower electronic states. D3 has its published weights, under which its coefficients can jump along a path, so the barriers are HSE06's without it. Only each route's highest saddle was repeated.", "search": "The learned potential PET-MAD-S v1.6.0, corrected to this case's 39 r²SCAN+rVV10 points, proposed the structures. From 8 unlike places it found 1 site and traced 1 path between sites. Exchange with the surface's atoms isn't covered. Every energy here is DFT's, but which sites a saddle joins, and the stability of each point in other directions, rest on that corrected potential.", "left_out": "The energies have no zero-point or thermal part, and no spin–orbit coupling. The cell is neutral, and the surface has no defects but those named."}, "known_errors": ["Against 87 measured barriers on flat faces, mostly of metals, r²SCAN+rVV10's median error is 26% (0.08 eV), more often too high than too low, which misses our mark of 20%. Between cases that share an adatom or a substrate and differ by over 0.1 eV, it has the right order in 169 of 186 pairs, with a mean error of 47% of the mean difference. The measurements have errors too, and those of different laboratories sometimes differ severalfold. Only 9 of them aren't on metals (Ge(001), Si(001), TiO2(110), graphene), and there the median error is 31% (0.09 eV), or 26% in PBEsol.", "Against 26 measured adsorption energies of metal atoms, nearly all on metals, r²SCAN+rVV10's median error is 26% (0.53 eV; always guessing the measured median gives 15%), and it binds too strongly in 21. That misses our mark of 10%.", "A harder search from other starts, begun on another potential, was made for 10 random cases of this sort. It changed 1 of 8 barriers by over 0.03 eV (+0.03 eV), and 1 more had a value in only one of the searches. Rearranged structures are only met by chance, and it met one over 0.1 eV below the usual search's lowest in none of those cases. In one its lowest site was 0.4 eV (15%) higher.", "In 5 random cases on sheets, a wider cell changed barriers by a mean of 0.01 eV (2% of their mean size) and at most 0.02 eV, and adsorption energies by a mean of 0.03 eV (1% of their mean size) and at most 0.08 eV. In 1 case the larger cell gave no barrier."], "meanings": "An adsorption energy is from the clean slab and the free atom, and is negative where the atom binds. A barrier for hopping is the highest saddle on the lowest route that was found from the adatom's lowest site to a copy of it, less that site's energy. A structure counts as rearranged, and not as a site, if an atom of the slab has left its place, or if the adatom lies over 2 Å below where it would touch the slab from above (by covalent radii).", "energies_eV": {"barrier for hopping, in the easiest direction": {"PBEsol": 0.689}, "adsorption energy": {"r²SCAN+rVV10": -2.076, "rev-vdW-DF2": -2.188, "PBEsol": -2.404, "HSE06+D3(BJ)": -2.102}}, "not_found": ["r²SCAN+rVV10 has no barrier for hopping in the easiest direction, as it didn't converge on a saddle at the top of the path.", "rev-vdW-DF2 has no barrier for hopping in the easiest direction, as it didn't converge on a saddle at the top of the path."], "agreement_between_methods": ["The adsorption energy spans 0.328 eV among these 4 methods, or 15% of their mean size.", "They agree on the sign of each energy that more than one of them gives."], "rates_per_second": {"about": "At 25, 100, 250 and 400 °C, for crossing one copy of that saddle from the site that its barrier counts from, by transition-state theory with no tunnelling or recrossing. The prefactors haven't been checked against measurements, and an error of 0.1 eV in a barrier changes a rate 49-fold at 25 °C and 5.6-fold at 400 °C.", "hopping, in the easiest direction": {"prefactor": "6.2e12, 7.8e12, 1.1e13, 1.4e13 (assumed to be kT/h, so these rates may be tenfold off or more)", "PBEsol": "1.4e1, 3.8e3, 2.5e6, 9.7e7"}}, "sites_and_saddles_in_r²SCAN+rVV10": {"lowest site": {"place": "the site above Se", "nearest_neighbours_A": "1 Se at 2.07", "height_over_the_clean_slab's_outermost_atom_A": 1.99, "most_displaced_atom_of_the_slab": "Se, by 0.09 Å", "adatom's_Bader_charge_e": -0.37, "adatom's_Hirshfeld_moment_muB": 0.0, "highest_filled_and_lowest_empty_level_at_the_sampled_k_points_from_the_vacuum_eV": {"r²SCAN+rVV10": [-5.99, -4.86], "HSE06+D3(BJ)": [-6.22, -4.68]}, "atoms_around_the_adatom_A": "S 0.00 0.00 0.00; Se 0.00 0.00 -2.07; Pt 0.00 2.15 -3.31; Pt -1.87 -1.08 -3.31; Pt 1.87 -1.08 -3.31; Se -1.84 3.20 -1.98; Se -3.69 -0.01 -1.98; Se 1.84 3.20 -1.98; Se -1.85 -3.19 -1.98; Se 3.69 -0.01 -1.98; Se 1.86 -3.19 -1.98"}}, "in_the_other_searches": {"rev-vdW-DF2": {"lowest site": {"place": "the site above Se", "nearest_neighbours_A": "1 Se at 2.10", "size_of_the_adatom's_moment_muB": 0.0}}, "PBEsol": {"lowest site": {"place": "the site above Se", "nearest_neighbours_A": "1 Se at 2.08", "size_of_the_adatom's_moment_muB": 0.0}, "saddle of the easiest hop": {"place": "0.5 Å from the site above a chalcogen of the lower plane", "nearest_neighbours_A": "2 Se at 2.32", "size_of_the_adatom's_moment_muB": 0.0}}}, "clean_surface": {"band_edges_on_a_Γ_centred_3x3_mesh_from_the_vacuum_eV": {"r²SCAN+rVV10": [-5.95, -4.36], "HSE06+D3(BJ)": [-6.08, -4.12]}, "the_same_at_the_k_points_of_the_adatom's_runs,_which_can_miss_the_edges": {"r²SCAN+rVV10": [-5.95, -4.35], "HSE06+D3(BJ)": [-6.08, -4.12]}}, "free_atom": {"moment_muB": {"r²SCAN+rVV10": 2.0, "rev-vdW-DF2": 2.0, "PBEsol": 2.0, "HSE06+D3(BJ)": 2.0}}, "run_times": ["r²SCAN+rVV10 scan of a sheet's lattice constant in the DFT code (3 atoms): 21 s on 8 vCPUs (AMD EPYC).", "r²SCAN+rVV10 relaxation of a clean slab (48 atoms): 189 s on 16 vCPUs (AMD EPYC).", "search for sites and paths on the learned potential PET-MAD-S v1.6.0 (49 atoms): 79 s on 8 vCPUs (Intel Xeon).", "r²SCAN+rVV10 single points that steer the search in the DFT code, 3 runs (49 atoms): 19 to 20 s each on one H100.", "search for sites and paths on the learned potential PET-MAD-S v1.6.0, corrected to the DFT points so far, 12 runs (49 atoms): 57 to 290 s each on 8 vCPUs (AMD EPYC, Intel Xeon).", "r²SCAN+rVV10 points that settle a minimum, and its search for lower states, in the DFT code (49 atoms): 33 s on one H100.", "r²SCAN+rVV10 points that settle a saddle, and its search for lower states, in the DFT code, 3 runs (49 atoms): 51 to 220 s each on one H100.", "r²SCAN+rVV10 single point of a clean slab, with the search for lower states, in the DFT code (48 atoms): 529 s on 16 vCPUs (Intel Xeon).", "r²SCAN+rVV10 states of a free atom in the DFT code (1 atoms): 321 s on 8 vCPUs (AMD EPYC).", "r²SCAN+rVV10 single point of a clean slab, for its band edges, in the DFT code (48 atoms): 19 s on 32 vCPUs (Intel Xeon).", "rev-vdW-DF2 scan of a sheet's lattice constant in the DFT code (3 atoms): 20 s on 8 vCPUs (AMD EPYC).", "rev-vdW-DF2 relaxation of a clean slab, 2 runs (48 atoms): 35 to 145 s each on 16 vCPUs (Intel Xeon, Intel Xeon Platinum 8488C).", "rev-vdW-DF2 single point of a clean slab, with the search for lower states, in the DFT code (48 atoms): 95 s on 16 vCPUs (Intel Xeon).", "rev-vdW-DF2 states of a free atom in the DFT code (1 atoms): 130 s on 8 vCPUs (AMD EPYC).", "rev-vdW-DF2 points that settle a minimum, and its search for lower states, in the DFT code (49 atoms): 28 s on one H100.", "rev-vdW-DF2 single points that steer the search in the DFT code, 3 runs (49 atoms): 13 to 28 s each on one H100.", "rev-vdW-DF2 points that settle a saddle, and its search for lower states, in the DFT code, 3 runs (49 atoms): 38 to 85 s each on one H100.", "PBEsol scan of a sheet's lattice constant in the DFT code (3 atoms): 13 s on 8 vCPUs (AMD EPYC).", "PBEsol relaxation of a clean slab, 2 runs (48 atoms): 21 to 378 s each on 16 vCPUs (AMD EPYC, Intel Xeon).", "PBEsol single point of a clean slab, with the search for lower states, in the DFT code (48 atoms): 104 s on 16 vCPUs (Intel Xeon).", "PBEsol states of a free atom in the DFT code (1 atoms): 37 s on 8 vCPUs (AMD EPYC).", "PBEsol points that settle a minimum, and its search for lower states, in the DFT code (49 atoms): 24 s on one H100.", "PBEsol single points that steer the search in the DFT code, 3 runs (49 atoms): 16 s each on one H100.", "PBEsol points that settle a saddle, and its search for lower states, in the DFT code, 2 runs (49 atoms): 71 to 149 s each on one H100.", "HSE06+D3(BJ) single point of a clean slab, with the search for lower states, in the DFT code (48 atoms): 36 s on one H100.", "HSE06+D3(BJ) states of a free atom in the DFT code (1 atoms): 141 s on 8 vCPUs (AMD EPYC 9755).", "HSE06+D3(BJ) single point of a clean slab, for its band edges, in the DFT code (48 atoms): 9 s on one H100.", "HSE06+D3(BJ) single points, with the search for lower states, in the DFT code (49 atoms): 32 s on one H100."]}